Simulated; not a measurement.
{"formula": "Ce4B4I5", "space_group": "C2/m", "property": "band gap", "method": {"name": "HSE06, without phonons or spin–orbit coupling", "program": "dft", "known_error": "In our tests HSE06 gave no result for about one crystal in 500."}, "notes": ["The remaining notes are on the crystal's structure and ground state.", "r²SCAN leaves the 4f electron of trivalent Ce at the Fermi level, which can make an insulator a metal. A partly filled 4f shell has several states in r²SCAN, and a calculation can end in one that is up to 0.1 eV per atom above the lowest.", "Beside the open 4f shell of trivalent Ce, Eu or Yb, the gap in r²SCAN+rVV10 usually opens at the 4f levels, and was 4 to 8 times too narrow in our tests on five oxides.", "r²SCAN+rVV10 can choose the wrong magnetic order, or give one to a crystal that really has none."], "caution": "The crystal's structure or ground state is in some doubt; see the notes after the results.", "structure": {"cell": {"a": 19.038, "b": 4.319, "c": 10.141, "beta": 107.97}, "sites": [["Ce", "4i", 0.1363, 0, 0.0678], ["Ce", "4i", 0.4906, 0, 0.7478], ["B", "4g", 0, 0.3149, 0], ["B", "4i", 0.003, 0, 0.0977], ["I", "2c", 0, 0, 0.5], ["I", "4i", 0.3132, 0, 0.678], ["I", "4i", 0.3288, 0, 0.1519]], "relaxed_in": "r²SCAN+rVV10", "starting_structure": "a guess, made by putting other elements into another crystal's structure, and relaxing or resizing it with learned potentials"}, "values": {"band_gap_eV": null}, "ground_state": {"method": "r²SCAN+rVV10", "program": "dft", "energy_above_hull_meV_per_atom": 0, "band_gap_eV": 0.13, "band_gap_with_spin_orbit_eV": 0.14, "magnetic_order": "antiferromagnetic", "kind_of_order_is_decided_in_this_method": false}, "notes_on_the_results": {"notes": ["HSE06 gave no result. The electrons did not reach self-consistency.", "The remaining notes are on the crystal's structure and ground state.", "The magnetic order is undecided, since the lowest states are too close to rank with confidence.", "The gap depends on the order: in r²SCAN+rVV10 and on the same k-points, another state, with a net moment of 2.0 μB per formula unit, has a gap that is 0.13 eV narrower.", "The ground state's band edges weren't searched for again with spin–orbit coupling, so its gap with that may be too wide."]}, "run_times": {"this_property": ["HSE06 single point with band energies, with its SCF unconverged, 4 runs (26 atoms, 12 k-points, bands at 8 k-points, spin-polarised): 1.9 to 23 min each on 32 vCPUs, summing to 41 min.", "PBEsol+U single point, with its SCF unconverged (26 atoms, 4 k-points, spin-polarised): 23 min on 4 vCPUs (Intel Xeon).", "PBEsol+U single point, with its SCF unconverged (26 atoms, 4 k-points, spin-polarised): 14 min on 16 vCPUs (Intel Xeon).", "PBEsol+U single point (26 atoms, 4 k-points, spin-polarised): 21 min on 16 vCPUs (Intel Xeon).", "PBEsol+U single point (26 atoms, 4 k-points, spin-polarised): 1.8 min on 4 vCPUs (Intel Xeon).", "PBEsol+U search for the lowest filling of the orbitals (26 atoms, 4 k-points, spin-polarised, light settings): 5.0 min on 4 vCPUs (Intel Xeon).", "Together these used 33 vCPU-hours."]}}